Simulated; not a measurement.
{"formula": "SrAgBi", "space_group": "P6_3/mmc", "property": "band gap", "method": {"name": "HSE06, without phonons or spin–orbit coupling, but for the values that name the coupling", "program": "dft", "known_error": "In our tests HSE06 closed several narrow gaps, of up to 0.3 eV, and an optical one of 0.75 eV. A zero can also be false where the real crystal has a lower symmetry."}, "caution": "The crystal's structure or ground state is in some doubt; see the notes after the results.", "values": {"band_gap_eV": 0.0, "band_gap_with_spin_orbit_eV": 0.0}, "structure": {"cell": {"a": 4.879, "c": 8.597}, "sites": [["Sr", "2a", 0, 0, 0], ["Ag", "2c", "1/3", "2/3", 0.25], ["Bi", "2d", "1/3", "2/3", 0.75]], "relaxed_in": "r²SCAN+rVV10", "starting_structure": "a measured one from the Crystallography Open Database"}, "ground_state": {"method": "r²SCAN+rVV10", "program": "dft", "energy_above_hull_meV_per_atom": 0, "band_gap_eV": 0.0, "band_gap_with_spin_orbit_eV": 0.0, "magnetic_order": "none"}, "notes_on_the_results": {"notes": ["The bands touch, cross or nearly do, so any gap is under 0.05 eV.", "The band edges aren't followed once the gap has closed, so how far the bands overlap or have crossed is unknown.", "When HSE06 is made self-consistent with spin–orbit coupling, any gap is still under 0.05 eV.", "The remaining notes are on the crystal's structure and ground state.", "The ground state's bands, in r²SCAN+rVV10, touch or overlap only slightly, and that functional can close a real gap."]}, "run_times": {"this_property": ["HSE06 single point with band energies (6 atoms, 144 k-points, bands at 1 k-point): 36 s on 16 vCPUs (Intel Xeon).", "HSE06+SOC single point (6 atoms, 144 k-points): 3.0 min on 16 vCPUs (Intel Xeon).", "Together these used 58 vCPU-minutes."]}}